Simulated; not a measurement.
{"material": "amorphous SiO₂/largely crystalline HfO₂ with an oxide layer of 75% In and 25% Ge", "family": "dipole layers between amorphous silica and largely crystalline hafnia", "design": {"dopant": "Ge", "codopant": "In", "share": 75}, "added_cations_1e14_per_cm2": {"Ge": 1.81, "In": 5.44}, "method": "Learned potentials made this structure. NEP89 quenched the two films, and PET-MAD relaxed them, and then, with every mass set to 25 u, melted the middle of the stack at 5000 K, held it at 3200 K for 4.5 ps, cooled it to 1400 K in 9 ps and then to 100 K, and relaxed it. r²SCAN at 500 eV (PAW, Γ point, dipole correction) then relaxed it for up to 12 steps, towards 0.12 eV/Å. Atoms tagged 0 stayed where the potentials put them, and those tagged 2 moved as one body. The undoped stacks' and crystalline oxides' values were calculated beforehand in the DFT code, with the same PAW files. A threshold shift is the vacuum step of a blank, which is the same stack with a layer of HfO₂, less this stack's.", "check_against_measurements": "This method missed its check: for six elements, differences between mean shifts were 0.32 V off, where 0.25 was allowed and predicting no change gives 0.44. That supports a large change's direction, and not its size. The other quantities are unchecked. No measured shift was compared for Ge. No measured shift was compared for In.", "limits": "There is no silicon channel, gate metal or fixed charge, and the layer was put at the interface by hand. The potentials have no explicit long-range electrostatics. PET-MAD's energies favour large dipoles more than r²SCAN's do, so it probably exaggerates differences between layers. The slab's free faces can set its gap. The melt's height is fixed by an assumed volume for each oxide, which the added thickness mostly repeats.", "note": "This is one small glass. Its step scatters from glass to glass by 0.6 to 1.2 V, depending on the layer, so only the mean of many is a prediction. A state's shares are as the DFT code divides it among the atoms, and another division would give other shares.", "zero_of_the_shifts": "The blank only adds HfO₂ to HfO₂, which should shift nothing, yet its vacuum step lies 0.26 ± 0.05 V from that of the stack with no layer, for an unknown cause. So the zero of these shifts is unsure by about that much, and those from the blank were mostly more negative than the measured ones. This layer's mean shift is negative from the blank and positive from the stack with no layer, so the calculation doesn't show which way it moves a threshold.", "threshold_shift_of_all_cells_V": {"mean": -0.143, "standard_error": 0.076, "cells": 127, "mean_from_the_stack_with_no_layer": 0.118}, "r2SCAN": {"vacuum_step_hafnia_less_silica_eV": 0.498, "slab_gap_eV": 2.754, "highest_filled_state_shares": {"Si": 0.0, "O": 0.96, "Hf": 0.04, "In": 0.0, "Ge": 0.0}, "lowest_empty_state_shares": {"Si": 0.04, "O": 0.54, "Hf": 0.06, "In": 0.33, "Ge": 0.03}, "threshold_shift_V": -0.895, "largest_force_left_eV_per_angstrom": 3.71, "dopants": {"Ge": {"effective_coordination_number": 4.25, "oxygen_bond_angstrom": 1.785, "share_of_its_oxygens_on_Si": 0.12, "share_of_its_oxygens_on_Hf": 0.62}, "In": {"effective_coordination_number": 4.56, "oxygen_bond_angstrom": 2.108, "share_of_its_oxygens_on_Si": 0.36, "share_of_its_oxygens_on_Hf": 0.64}}, "Si_O_Si_bridges": 40, "oxygens_on_one_Si": 16, "O_O_bonds": 0}, "structure_from_the_learned_potentials": {"cell_angstrom": [10.5, 10.5, 30.0], "elements": "Si O O Si Si Si Si O O Si Si O Si O O O O O O Si O O Si O O O O Si O Si O Si O O O O O O Si O O O Si O Si O Si Si O Si O Si Si O O Si O O O O O O O Si O Si O O O O O O O O O O Hf O O O O O O Hf Hf O Hf Hf Hf Hf O Hf O O Hf Hf Hf O O O O O O Hf Hf O O O O O O O Hf O O Hf O O O O O Hf O Hf O O O O O O O Hf O Hf O Hf Hf O O O Hf O Hf Hf O O In In In O O O O O In Ge O Ge O In O In O O O", "tags": "111001111100101010001101100110101000101010111000011100101001101101110101111211211211111112111211211121221121112122111221211122121221121121112211111111111111111111111", "positions_angstrom": [[1.953, 7.316, 11.542], [4.159, 3.81, 10.933], [6.062, 2.429, 12.48], [3.596, 3.694, 6.624], [5.059, 10.08, 8.443], [7.523, 6.086, 13.678], [10.371, 3.103, 12.518], [0.796, 8.362, 11.031], [8.767, 10.246, 16.321], [4.385, 3.79, 15.051], [6.963, 6.134, 8.211], [6.933, 4.547, 8.501], [9.97, 9.332, 10.933], [4.485, 0.013, 5.233], [8.834, 2.531, 12.754], [4.47, 0.942, 7.747], [1.667, 6.787, 13.043], [0.477, 1.61, 7.89], [4.698, 9.013, 7.296], [1.615, 8.083, 7.082], [3.136, 0.309, 15.2], [10.187, 5.811, 9.346], [4.222, 6.594, 6.576], [7.658, 3.653, 10.778], [7.165, 4.523, 13.293], [10.227, 4.294, 7.233], [6.672, 10.283, 8.61], [4.701, 8.943, 11.333], [1.984, 9.929, 12.873], [5.058, 1.201, 6.23], [0.171, 3.775, 13.989], [3.952, 9.093, 5.832], [10.196, 10.462, 9.769], [4.401, 7.62, 5.296], [2.312, 8.982, 5.873], [0.42, 6.954, 7.01], [7.69, 7.824, 17.684], [8.428, 6.353, 7.508], [4.15, 2.879, 9.533], [5.656, 6.439, 7.319], [8.696, 8.458, 10.468], [4.059, 3.789, 8.171], [1.859, 10.063, 14.444], [3.108, 1.699, 9.838], [7.084, 3.203, 9.331], [4.502, 2.638, 5.779], [7.608, 0.792, 7.711], [0.862, 3.185, 7.708], [8.03, 2.126, 8.582], [7.476, 7.547, 10.971], [3.463, 7.912, 11.42], [0.788, 4.932, 10.143], [9.959, 5.845, 7.749], [2.048, 3.235, 6.607], [9.564, 10.113, 12.292], [10.395, 0.1, 8.144], [6.912, 6.811, 9.656], [1.39, 3.783, 9.134], [3.802, 5.15, 5.975], [4.469, 9.684, 9.886], [6.331, 6.957, 14.298], [8.996, 0.065, 7.282], [4.219, 7.768, 16.387], [4.562, 3.188, 12.352], [0.916, 9.347, 7.883], [7.468, 3.29, 12.324], [5.707, 2.394, 9.56], [6.166, 8.327, 11.48], [6.688, 1.162, 6.395], [0.025, 4.313, 11.44], [2.917, 7.122, 7.491], [8.008, 6.67, 12.23], [3.748, 7.977, 21.381], [10.386, 5.904, 19.684], [4.788, 8.969, 18.924], [6.756, 0.423, 24.767], [5.242, 0.702, 14.021], [1.225, 0.767, 20.668], [8.686, 6.2, 23.127], [1.277, 8.294, 20.52], [5.303, 0.732, 17.908], [9.95, 4.159, 22.386], [0.824, 1.934, 12.154], [4.024, 9.541, 17.026], [0.907, 7.53, 18.691], [6.44, 1.987, 19.961], [3.955, 5.19, 17.974], [7.717, 3.243, 18.903], [0.201, 2.489, 21.354], [5.284, 6.0, 23.636], [9.084, 7.598, 20.975], [5.595, 2.487, 21.874], [5.558, 10.068, 15.669], [3.597, 9.591, 23.595], [5.094, 7.192, 20.209], [10.343, 6.1, 21.822], [7.623, 7.778, 22.421], [2.295, 8.727, 17.96], [2.689, 0.822, 17.809], [4.031, 2.841, 20.608], [6.668, 5.001, 24.61], [0.634, 0.62, 14.947], [0.388, 7.7, 22.891], [5.516, 10.042, 23.576], [0.58, 4.228, 18.51], [6.658, 8.58, 20.685], [7.43, 2.866, 22.677], [6.102, 6.38, 21.822], [9.124, 4.799, 17.767], [3.824, 5.524, 20.008], [2.008, 2.663, 22.511], [10.18, 7.91, 17.06], [2.76, 0.734, 22.339], [6.082, 8.07, 23.747], [7.587, 10.413, 18.452], [7.006, 0.826, 16.6], [7.736, 2.62, 16.926], [6.402, 0.455, 21.959], [4.642, 4.286, 22.613], [0.299, 2.979, 16.796], [3.53, 6.731, 24.139], [2.944, 4.316, 21.523], [3.721, 1.932, 12.902], [9.23, 10.412, 14.195], [8.565, 9.457, 23.038], [9.909, 0.991, 22.482], [3.992, 0.353, 20.603], [8.921, 2.587, 24.716], [1.441, 3.722, 20.21], [1.857, 5.826, 22.104], [4.477, 1.477, 23.163], [4.139, 2.16, 18.765], [7.35, 0.725, 14.389], [8.198, 1.115, 23.597], [5.261, 3.642, 18.198], [10.288, 9.417, 21.693], [8.323, 4.242, 23.812], [5.565, 6.381, 18.294], [1.876, 5.798, 18.044], [2.695, 3.334, 17.81], [2.48, 7.858, 22.894], [1.475, 9.79, 22.643], [6.068, 10.321, 19.862], [1.913, 1.964, 16.308], [4.399, 4.355, 13.486], [1.636, 8.642, 15.187], [8.32, 6.414, 19.08], [2.441, 0.914, 11.561], [9.454, 4.303, 15.752], [9.579, 2.833, 19.624], [7.409, 4.847, 19.933], [9.513, 8.476, 14.41], [8.565, 5.9, 14.903], [5.172, 2.398, 15.266], [6.089, 6.997, 16.301], [0.187, 7.635, 15.373], [4.692, 10.055, 12.504], [8.849, 9.213, 17.785], [2.744, 3.457, 15.142], [2.405, 9.904, 19.631], [4.654, 5.051, 15.99], [1.816, 5.099, 14.078], [0.653, 5.959, 15.548], [1.936, 5.969, 10.601], [9.969, 9.223, 19.124]]}, "structure_after_r2SCAN": {"cell_angstrom": [10.5, 10.5, 30.0], "elements": "Si O O Si Si Si Si O O Si Si O Si O O O O O O Si O O Si O O O O Si O Si O Si O O O O O O Si O O O Si O Si O Si Si O Si O Si Si O O Si O O O O O O O Si O Si O O O O O O O O O O Hf O O O O O O Hf Hf O Hf Hf Hf Hf O Hf O O Hf Hf Hf O O O O O O Hf Hf O O O O O O O Hf O O Hf O O O O O Hf O Hf O O O O O O O Hf O Hf O Hf Hf O O O Hf O Hf Hf O O In In In O O O O O In Ge O Ge O In O In O O O", "tags": "111001111100101010001101100110101000101010111000011100101001101101110101111211211211111112111211211121221121112122111221211122121221121121112211111111111111111111111", "positions_angstrom": [[1.962, 7.414, 11.512], [4.162, 3.881, 10.853], [6.096, 2.564, 12.46], [3.596, 3.694, 6.624], [5.059, 10.08, 8.443], [7.547, 6.311, 13.656], [10.389, 3.284, 12.605], [0.833, 8.487, 10.996], [8.873, 10.898, 16.263], [4.445, 4.065, 14.912], [6.963, 6.134, 8.211], [6.933, 4.547, 8.501], [9.98, 9.414, 10.922], [4.485, 0.013, 5.233], [8.842, 2.717, 12.844], [4.47, 0.942, 7.747], [1.598, 6.948, 13.0], [0.477, 1.61, 7.89], [4.698, 9.013, 7.296], [1.615, 8.083, 7.082], [3.284, 0.53, 15.143], [10.197, 5.819, 9.341], [4.222, 6.594, 6.576], [7.709, 3.695, 10.773], [7.185, 4.728, 13.275], [10.227, 4.294, 7.233], [6.672, 10.283, 8.61], [4.708, 9.034, 11.336], [2.011, 10.129, 12.879], [5.058, 1.201, 6.23], [0.147, 3.976, 14.066], [3.952, 9.093, 5.832], [10.221, 10.542, 9.764], [4.401, 7.62, 5.296], [2.312, 8.982, 5.873], [0.42, 6.954, 7.01], [7.841, 8.586, 17.593], [8.428, 6.353, 7.508], [4.17, 2.892, 9.519], [5.656, 6.439, 7.319], [8.728, 8.538, 10.387], [4.059, 3.789, 8.171], [1.934, 10.348, 14.449], [3.106, 1.734, 9.807], [7.102, 3.213, 9.347], [4.502, 2.638, 5.779], [7.608, 0.792, 7.711], [0.862, 3.185, 7.708], [8.03, 2.126, 8.582], [7.492, 7.657, 10.906], [3.48, 7.997, 11.458], [0.835, 4.985, 10.132], [9.959, 5.845, 7.749], [2.048, 3.235, 6.607], [9.554, 10.206, 12.261], [10.395, 0.1, 8.144], [6.921, 6.848, 9.636], [1.39, 3.783, 9.134], [3.802, 5.15, 5.975], [4.44, 9.74, 9.881], [6.416, 7.267, 14.298], [8.996, 0.065, 7.282], [4.218, 7.834, 16.817], [4.6, 3.31, 12.283], [0.916, 9.347, 7.883], [7.478, 3.455, 12.347], [5.725, 2.401, 9.577], [6.19, 8.451, 11.396], [6.688, 1.162, 6.395], [0.107, 4.426, 11.474], [2.917, 7.122, 7.491], [8.023, 6.828, 12.183], [3.877, 8.5, 21.345], [10.366, 6.596, 19.502], [4.876, 9.518, 18.819], [6.752, 1.158, 24.605], [5.207, 0.835, 13.994], [1.22, 1.579, 20.553], [8.682, 6.934, 22.965], [1.408, 9.049, 20.45], [5.288, 1.299, 17.722], [9.946, 4.894, 22.223], [0.768, 2.042, 12.274], [4.064, 9.885, 17.041], [0.971, 8.192, 18.715], [6.318, 2.65, 19.765], [4.141, 6.088, 17.625], [7.734, 3.894, 18.804], [0.158, 3.239, 21.206], [5.28, 6.734, 23.474], [9.104, 8.337, 20.788], [5.572, 3.24, 21.725], [5.69, 10.111, 15.689], [3.592, 10.325, 23.433], [5.171, 7.8, 20.128], [10.32, 6.831, 21.682], [7.619, 8.512, 22.258], [2.272, 9.461, 17.822], [2.77, 1.53, 17.696], [3.985, 3.491, 20.427], [6.664, 5.735, 24.448], [0.737, 0.93, 14.939], [0.384, 8.435, 22.729], [5.512, 10.776, 23.414], [0.698, 5.009, 18.294], [6.672, 9.296, 20.576], [7.426, 3.6, 22.515], [6.212, 7.024, 21.676], [9.066, 5.34, 17.681], [3.924, 6.194, 19.743], [2.004, 3.397, 22.349], [10.264, 8.524, 17.108], [2.756, 1.469, 22.177], [6.078, 8.805, 23.585], [7.612, 11.099, 18.37], [6.988, 1.339, 16.481], [7.81, 3.13, 16.688], [6.398, 1.19, 21.797], [4.638, 5.021, 22.451], [0.354, 3.5, 16.805], [3.526, 7.466, 23.976], [2.935, 5.043, 21.324], [3.752, 2.056, 12.833], [9.266, 10.756, 14.142], [8.561, 10.191, 22.876], [9.905, 1.726, 22.32], [3.959, 0.914, 20.483], [8.917, 3.321, 24.554], [1.416, 4.454, 20.006], [1.853, 6.56, 21.942], [4.472, 2.212, 23.001], [4.313, 2.984, 18.536], [7.31, 0.951, 14.317], [8.194, 1.85, 23.435], [5.483, 4.406, 17.998], [10.281, 10.156, 21.576], [8.318, 4.977, 23.65], [6.072, 6.923, 18.249], [1.985, 6.578, 17.975], [2.844, 4.119, 17.582], [2.476, 8.593, 22.732], [1.471, 10.524, 22.481], [6.006, 11.0, 19.771], [1.876, 2.46, 16.217], [4.516, 4.523, 13.331], [1.713, 8.912, 15.16], [8.187, 6.979, 18.923], [2.365, 1.082, 11.537], [9.204, 4.465, 15.758], [9.509, 3.348, 19.532], [7.613, 5.358, 20.028], [9.503, 8.853, 14.536], [8.683, 6.151, 14.775], [5.207, 2.639, 15.201], [6.357, 7.875, 16.248], [0.213, 8.015, 15.468], [4.757, 10.136, 12.522], [8.97, 9.968, 17.784], [2.789, 3.719, 14.926], [2.218, 10.816, 19.384], [4.621, 5.395, 15.739], [1.696, 5.396, 14.2], [0.636, 6.332, 15.674], [1.96, 6.068, 10.555], [10.153, 10.112, 19.06]]}, "run_times": ["melt and quench of 2 cells with the learned potential PET-MAD, 64 runs (165 atoms): 2,403 to 6,592 s each on 4 vCPUs (AMD EPYC, Intel Xeon).", "r²SCAN relaxation, 128 runs (165 atoms): 144 to 1,420 s each on 16 vCPUs (AMD EPYC, Intel Xeon).", "HSE06 single point, 4 runs (165 atoms): 436 to 690 s each on 16 vCPUs (AMD EPYC, Intel Xeon)."]}